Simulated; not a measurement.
{"formula": "Y4Zr3O12", "space_group": "P-1", "property": "barrier to an ion's migration", "of": {"ion": "Y", "charge": 3, "mechanism": "vacancy", "path": "the easiest that leads in all three directions"}, "method": {"name": "r²SCAN in a supercell, on paths from nudged elastic bands in the learned potential PET-MAD", "program": "The DFT code, with UPET 0.3.1 and ASE 3.30 for the paths", "known_error": ""}, "notes": ["The barrier is the least energy, above the lowest form of one isolated vacancy, at which the hops that were found join into one network in three directions. The energy to make the vacancy, its binding to other defects, and zero-point motion are left out.", "The supercell has 76 atoms and repeats every 9.1 Å, with the crystal's lattice held. The vacancy is made by removing Y³⁺, against a uniform background charge, so no polaron goes with it. A real vacancy may take a lower charge than that.", "The potential's own figures come from structures that the learned potential PET-MAD relaxed and DFT didn't. The potential was trained on r²SCAN, and has no notion of charge.", "An element's sites are numbered in the order in which the structure lists them.", "The search follows a limited number of forms and hops, and can miss a lower path.", "Fixed settings of the search for hops, unless a run says otherwise: BFGS relaxes the defect's forms to 0.015 eV/Å or for 150 steps, whichever comes first. Each hop is first relaxed halfway along, in up to 5 of the roomiest ways past the atoms in between. Only hops that may bear on a barrier, and a few more, get a band, by one of those ways. Another way gets one only if its middle lies below that band's top, so a lower way can be missed. A band starts with 5 to 9 images between its ends, and has springs of 1 eV/Å² and the improved tangent. FIRE moves it to 0.3 eV/Å or for 25 steps, and then, with its top image climbing and looser limits for the others, to 0.04 eV/Å or for 80 steps. A band that passes a resting place is split there. A top image that hasn't settled is then moved on its own, by BFGS. A hop is given up if its ends relax to other places, if over 0.12 eV/Å is left on its top image, or if an atom jumps over 2.2 Å between images. In a larger cell BFGS relaxes each form and saddle to 0.01 eV/Å or for 110 steps, with a saddle kept from moving along its unstable mode, or along its band if none is found. It counts as lost there if its fastest atom's distance to one of its 4 nearest neighbours changes by over 0.3 Å. Any band still running 120 minutes into the search is stopped, and so is any relaxation at 180 minutes.", "Fixed settings of the denser bands in PET-MAD: up to 12 hops that still have no saddle, and may decide the easiest path or the barrier that was asked for, get such bands from two starts, and keep the lower. Those have 7 to 35 images between their ends, whatever number the run has set, and springs of 5 eV/Å². FIRE moves them whole for up to 250 steps, and only then do their top images climb, by BFGS. They are given up 220 minutes into the search, and in this potential the search's other two limits on time are 180 minutes longer than usual.", "Fixed settings of DFT's correction of a hop: it takes up to 10 quasi-Newton steps, which start from the potential's force constants and move no atom over 0.2 Å. They end once the next is predicted to change the energy by under 0.02 eV, or 0.06 after the last that is allowed, and that change is added. A saddle whose first forces reach 0.15 eV/Å (rms) is also tested by a step off it, if any step is left.", "The remaining notes are on the crystal's structure and ground state.", "The gap in r²SCAN is typically 20 to 30% too narrow, by our tests."], "caution": "Some of these results are doubtful; see the notes after them.", "structure": {"cell": {"a": 6.318, "b": 6.37, "c": 6.552, "alpha": 99.88, "beta": 98.48, "gamma": 99.61}, "sites": [["Y", "2i", 0.3027, 0.1345, 0.6097], ["Y", "2i", 0.3871, 0.6996, 0.8659], ["Zr", "1a", 0, 0, 0], ["Zr", "2i", 0.1518, 0.6025, 0.3301], ["O", "2i", 0.0224, 0.6788, 0.8823], ["O", "2i", 0.0787, 0.9126, 0.3046], ["O", "2i", 0.1716, 0.4303, 0.5746], ["O", "2i", 0.3138, 0.0662, 0.9406], ["O", "2i", 0.4114, 0.8115, 0.5657], ["O", "2i", 0.4137, 0.5837, 0.1795]], "relaxed_in": "r²SCAN", "starting_structure": "a calculated one from the Materials Project"}, "values": {"barrier_in_all_three_directions_eV": 3.38, "hops_calculated_in_DFT": [{"between": "Y1 and Y2", "length_Å": 3.58, "saddle_above_the_lowest_form_eV": 2.8}, {"between": "Y1 and Y2", "length_Å": 3.55, "saddle_above_the_lowest_form_eV": 3.22}, {"between": "Y1 and Y1", "length_Å": 3.87, "saddle_above_the_lowest_form_eV": 3.38}], "neighbours_of_the_moving_ion": {"at_the_limiting_saddle": "4 O at 2.10 to 2.40 Å, 2 more O at 2.82 to 2.91 Å and 3 Zr at 3.00 to 3.28 Å", "nearest_other_atom_there": "O at 3.05 Å", "nearest_O_there_had_they_not_moved": "1.37 to 2.96 Å", "nearest_O_when_it_is_on_its_lattice_site": "7 at 2.21 to 2.54 Å"}, "by_the_learned_potential_alone": {"barrier_in_all_three_directions_without_size_correction_eV": 3.23, "energies_along_the_limiting_hop_without_size_correction_eV": [0.0, 0.42, 1.32, 2.44, 3.23, 2.7, 1.86, 0.71, 0.01], "limiting_hop_bows_by_Å": 0.5}}, "ground_state": {"method": "r²SCAN", "program": "dft", "energy_above_hull_meV_per_atom": 0, "magnetic_order": "none"}, "notes_on_the_results": {"notes": ["As the potential relaxes it in this supercell, without DFT, the vacancy is lowest at Y1. It is 0.26 eV higher at Y2.", "The path also needs 2 other kinds of hop, with lower saddles, which this calculation left to the potential.", "The barrier isn't corrected for the strain between the defect and its periodic copies, which is often worth 0.1 eV. The potential's correction, from a cell of 304 atoms (16.0 Å), wasn't applied, since not every form and saddle could be followed into that cell. With the larger cell's energies, the potential's own barrier would go from 3.23 to 3.34 eV. No elastic band was run there, and its forms and saddles were only relaxed again, so one of them may have turned into another. By a sum over point charges, the charge's interaction with its copies makes the barrier too high by about 2.2 eV divided by the static permittivity, which wasn't calculated.", "On the potential's vacancy and saddle, r²SCAN found forces of 0.11 eV/Å (rms). Relaxing them in r²SCAN moved atoms by up to 0.06 Å. That took 1 step for the vacancy and 1 step for the saddle.", "Of 12 candidate hops, the potential has a finished band for 8. The search dropped 4 of the 12 beforehand, for lying over about 5 eV halfway or for sliding to another resting place. With no correction for the cell's size, it has the limiting hop's top at 3.23 eV. The lowest hops that this calculation left to the potential are one from Y1 to Y2, of 3.62 Å, with its top at 2.49 eV; one from Y1 to Y2, of 4.11 Å, at 2.50 eV; one from Y1 to Y1, of 3.59 Å, at 3.78 eV.", "The easiest path, which crosses the crystal along c, takes 2.80 eV, by a calculation that rests partly on structures which only the potential relaxed.", "The potential's own barrier is rough, as any over 3 eV is, since a potential learns few cells that are so squeezed.", "In the supercell the potential has 2.76 eV for the saddle that limits its own easiest path, and on the same structures, with no atom moved, a second potential, PET-OMat, has 2.55 eV."]}, "run_times": {"this_property": ["The learned potential PET-MAD, relaxations and nudged elastic bands for a vacancy's hops, then single points of the smaller cell in PET-OMat (75 atoms, at least 8 paths, minima and saddles relaxed again with 303 atoms): 13 min on 16 vCPUs (AMD EPYC).", "The learned potential PET-MAD, finite-difference Hessian to precondition DFT's steps, 4 runs (75 atoms): 80 s to 1.8 min each on 4 vCPUs (AMD EPYC), summing to 5.9 min.", "r²SCAN single point, 8 runs (75 atoms, 1 k-point, charged cell): 17 to 22 s each on 4 vCPUs (AMD EPYC), summing to 2.6 min.", "Together these used 4.1 vCPU-hours."]}}